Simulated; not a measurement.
{"formula": "Fe3Ge", "space_group": "P6_3/mmc", "property": "orbital make-up of the electronic states", "method": {"name": "r²SCAN, with Löwdin's projections of the states", "program": "our DFT code", "known_error": "In our tests on 61 crystals, our DFT code and VASP agreed within 0.05 eV on a centre and 1 point on a share nine times in ten, but another choice of orbitals often changes a share by 10 to 60% of itself, and typically moves a centre by 0.1 eV, or by 0.3 for an early metal's d and 0.7 for a metal's p."}, "notes": ["Our DFT code projects the states on free atoms' orbitals, made orthogonal by Löwdin's method, and our own script averages over energy, so counts and shares are approximate.", "A shell's centre is the mean energy of the middle 80% of its filled states, over all its element's atoms, and its marks are the means around their 10% and 90% points. Its count includes its share of the bonds, so a formally empty shell has one too.", "Energies are from the Fermi level, and states are counted down to −12 eV, or −17 for Ge 4s and Ge 4p. A shell may have gaps between its marks, so its centre is a mean and needn't be a level. Weight in a distant band can pull a mark far out, and the centre too.", "Densities of states are of both spins, and are converged to about 5%, except beside narrow peaks and in dips. Those at the Fermi level are averaged over about 0.1 eV, so beside a steep edge they take in its tail.", "The rest of the states lies in shells that aren't named, such as most elements' outer s, or in no orbital, as between the atoms. Most metals' empty p shells aren't projected on, so their neighbours' counts and shares take in part of that weight.", "The remaining notes are on the crystal's structure and ground state.", "A real form can lie above another if it is made at high pressure or temperature. DFT can also misrank two forms, as r²SCAN puts rutile above anatase, and hcp Co above bcc.", "r²SCAN puts the magnetic metals Cr, Fe and Co too low in energy beside many of their compounds, so one that has been made can seem unstable, most of all where that element is among its competing phases.", "r²SCAN can give a metal moments that are too large, or that the real one lacks, and can choose the wrong order."], "structure": {"cell": {"a": 5.175, "c": 4.231}, "sites": [["Fe", "6h", 0.8392, 0.6784, 0.25], ["Ge", "2c", "1/3", "2/3", 0.25]], "relaxed_in": "r²SCAN", "starting_structure": "a measured one from the Crystallography Open Database"}, "values": {"filled_shells": {"Fe 3d": {"electrons_per_atom": 6.8, "centre_eV": -2.72, "lower_mark_eV": -4.9, "upper_mark_eV": -0.8}, "Ge 4s": {"electrons_per_atom": 1.5, "centre_eV": -9.85, "lower_mark_eV": -11.6, "upper_mark_eV": -4.1}, "Ge 4p": {"electrons_per_atom": 3.4, "centre_eV": -4.45, "lower_mark_eV": -6.9, "upper_mark_eV": -1.3}}, "states_at_the_fermi_level_per_eV_per_atom": 0.53, "mean_states_per_eV_per_atom_in_ranges_from_the_fermi_level": {"−1.5 to 0 eV": 0.86, "−0.3 to 0 eV": 0.51, "0 to 0.3 eV": 0.54, "0 to 1.5 eV": 0.66}, "shares_at_the_fermi_level_percent": {"Fe 3d": 76, "Ge 4p": 14, "Ge 4s": 2, "the rest": 7}, "states_at_the_fermi_level_per_eV_per_atom_of_its_element": {"Fe 3d": 0.54, "Ge 4s": 0.051, "Ge 4p": 0.31}}, "ground_state": {"method": "r²SCAN", "program": "our DFT code", "energy_above_hull_meV_per_atom": 37, "magnetic_order": "ferromagnetic"}, "notes_on_the_results": {"notes": ["Within 1.5 eV of the Fermi level the density of states, per eV and atom and averaged over about 0.1 eV, is highest (1.30) at −1.40 eV. Within 1.5 eV of the Fermi level it is lowest (0.43) at +0.50 eV.", "The remaining notes are on the crystal's structure and ground state.", "The crystal lies 37 meV per atom above another structure of this formula, one from the Materials Project in space group Pm-3m."]}, "run_times": {"this_property": ["Our DFT code, r²SCAN single point with density of states (8 atoms, 576 k-points, 3,600-point k-mesh for the density of states, spin-polarised): 15 s on 16 vCPUs (AMD EPYC)."]}}